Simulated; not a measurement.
{"formula": "BaCaNi2Si2", "space_group": "P4mm", "property": "relaxed structure and formation energy", "method": {"name": "r²SCAN+rVV10", "program": "dft", "known_error": "On layered crystals in our tests, it missed measured formation enthalpies by 0.08 eV per atom and volumes by 1.9% on average. Its competing phases and elements may have used any of our builds. Put on one zero, their energies agreed within 0.13 meV per atom in nine of ten, but about one magnetic run in fifty ended in another state."}, "notes": ["A learned potential took the relaxation's first steps, and DFT finished it. No distortion of lower symmetry was looked for, except any that an order of spins or orbitals brings, so the crystal may be unstable against one.", "The hull is built from a list of measured and predicted phases of these elements, in the same method. Most of those were relaxed by a learned potential and then loosely by DFT, which in a few left the potential's cell as it was.", "In our tests the cohesive energies of 22 transition metals missed by 0.4 eV per atom on average, and a compound carries its elements' errors in proportion.", "The states at the Fermi level are averaged over about 0.1 eV.", "A label such as Si1 counts that element's sites, in the structure's order.", "Our list of phases has no other structure of this formula, so none was compared."], "structure": {"cell": {"a": 3.987, "c": 8.561}, "sites": [["Ba", "1a", 0, 0, 0], ["Ca", "1b", 0.5, 0.5, 0.3982], ["Ni", "2c", 0.5, 0, 0.6676], ["Si", "1a", 0, 0, 0.5367], ["Si", "1b", 0.5, 0.5, 0.7952]], "relaxed_in": "r²SCAN+rVV10", "before_relaxation": {"source": "a calculated one from the Open Quantum Materials Database", "space_group": "P4mm", "cell": {"a": 4.031, "c": 8.607}, "sites": [["Ba", "1a", 0, 0, 0], ["Ca", "1b", 0.5, 0.5, 0.403], ["Ni", "2c", 0.5, 0, 0.6699], ["Si", "1a", 0, 0, 0.538], ["Si", "1b", 0.5, 0.5, 0.799]]}}, "values": {"formation_energy_eV_per_atom": -0.522, "energy_above_hull_meV_per_atom": 60, "cohesive_energy_eV_per_atom": 4.5, "band_gap_eV": 0.0, "states_at_fermi_level_per_eV_per_atom": 0.59, "unenhanced_sommerfeld_coefficient_mJ_per_K2_per_mol_of_atoms": 1.39, "density_g_per_cm3": 4.28, "volume_Å3_per_atom": 22.68, "magnetic_order": "none", "dimensions_of_bonding": 2, "is_polar": true, "nearest_neighbours_Å": {"Ni–Si": 2.27, "Ca–Ni": 3.05, "Ba–Si": 3.32}, "neighbours": {"Ba": "4 Si at 3.32 Å, 4 Ni at 3.47 Å and 4 Ba at 3.99 Å [1 more Si at 3.97 Å]", "Ca": "4 Ni at 3.05 Å and 4 Si at 3.06 Å [1 more Si at 3.40 Å]", "Ni": "4 Si (2 at 2.27 and 2 at 2.29 Å), 4 Ni at 2.82 Å, 2 Ca at 3.05 Å and 2 Ba at 3.47 Å", "Si1": "4 Ni at 2.29 Å and 4 Ca at 3.06 Å", "Si2": "4 Ni at 2.27 Å and 4 Ba at 3.32 Å"}, "shortest_distances_of_other_pairs_Å": {"Si–Si": 3.58, "Ca–Ca": 3.99}, "lowest_mixture_of_other_formulas": [{"formula": "CaNi3Si2", "space_group": "Imma", "share_of_atoms": 0.667, "formation_energy_eV_per_atom": -0.617, "structure_is_from": "our own calculations"}, {"formula": "Ba2Si", "space_group": "Pnma", "share_of_atoms": 0.167, "formation_energy_eV_per_atom": -0.471, "structure_is_from": "the Materials Project"}, {"formula": "BaCaSi", "space_group": "Pnma", "share_of_atoms": 0.167, "formation_energy_eV_per_atom": -0.551, "structure_is_from": "the Materials Project"}], "energy_above_that_mixture_meV_per_atom": 60}, "notes_on_the_results": {"notes": ["The strongest bonds, judged by their lengths, form layers, and the shortest contact between those is Ba–Ca at 4.42 Å.", "The formation energy is relative to bcc Ba, fcc Ca, ferromagnetic fcc Ni and diamond Si.", "No lower state came from starting with parallel or opposed spins. The relaxation ended with a net 0.12 μB in its cell of 6 atoms, which counts as only a trace, so the final run had no spin."]}, "run_times": {"relaxation_and_ground_state": ["The learned potential PET-OMat, first guess at the structure, which DFT may not use (6 atoms): 11 s on 4 vCPUs (AMD EPYC).", "r²SCAN+rVV10 single point, 7 runs: from 10 s (6 atoms, 256 k-points, light settings) to 34 s (12 atoms, 128 k-points, spin-polarised, light settings) on 4 vCPUs (AMD EPYC), summing to 2.0 min.", "r²SCAN+rVV10 single point, 2 runs (12 atoms, 128 k-points, spin-polarised, light settings): 11 to 13 s each on 16 vCPUs (AMD EPYC).", "r²SCAN+rVV10 relaxation, 4 runs (6 atoms): from 15 s (294 k-points, spin-polarised, 3 steps) to 29 s (294 k-points, spin-polarised, 6 steps) on 16 vCPUs (AMD EPYC), summing to 84 s.", "r²SCAN+rVV10 single point with band energies (6 atoms, 300 k-points, bands at 160 k-points): 8 s on 16 vCPUs (AMD EPYC).", "Together these used 40 vCPU-minutes."]}}